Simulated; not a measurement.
{"material": "amorphous Hf₃₆Al₃₃Si₃₁ oxide", "nominal_atomic_percent": {"Al": 11.64, "Hf": 12.7, "O": 64.73, "Si": 10.93}, "how_its_cells_were_made": "The learned potential PET-MAD-S 1.6 cooled 6 melts of about 102 atoms (starting temperature 4200 to 4500 K) at 92 to 98 K/ps, with its pressure corrected to DFT's, to 45% of their starting temperature, and then to 300 K in a few ps. VASP, in r²SCAN+rVV10 without spin, then relaxed each glass's atoms and volume at 0 K. Springs kept the hot anions from pairing. So fast a quench leaves more disorder than a real glass has, and the composition may really crystallise or unmix.", "cell": "Number 3 of 6. One cell's values scatter about the glass's.", "atoms_in_the_cell": {"Al": 12, "Hf": 13, "O": 66, "Si": 11}, "structure": {"method": "A learned potential's quench, last relaxed in r²SCAN+rVV10 by our DFT code.", "cubic_cell_side_angstrom": 10.934, "positions_angstrom": {"Al": [[7.62, 6.35, 9.76], [6.81, 9.81, 5.09], [4.96, 2.52, 9.46], [0.71, 2.53, 0.03], [9.04, 8.49, 10.76], [5.05, 7.81, 3.45], [3.11, 8.5, 1.46], [7.18, 4.16, 2.85], [1.32, 6.55, 3.48], [1.11, 7.77, 10.4], [8.03, 9.18, 2.89], [10.69, 7.93, 2.03]], "Hf": [[3.37, 8.48, 8.68], [8.79, 1.7, 2.32], [10.58, 6.83, 5.95], [3.49, 3.09, 6.61], [7.18, 3.65, 10.92], [10.37, 5.25, 9.39], [3.59, 0.05, 3.83], [10.54, 9.97, 4.79], [4.05, 1.0, 0.91], [4.56, 5.28, 1.89], [0.08, 9.83, 8.15], [7.1, 9.22, 8.81], [5.66, 2.18, 4.5]], "O": [[10.91, 8.77, 6.4], [6.57, 8.6, 3.69], [3.83, 5.21, 0.04], [3.11, 8.8, 6.73], [10.57, 8.13, 3.85], [2.12, 10.36, 8.78], [0.19, 5.3, 4.69], [10.46, 0.65, 3.46], [7.57, 7.12, 8.15], [1.79, 10.02, 4.73], [10.74, 1.83, 1.42], [4.12, 1.01, 9.48], [7.76, 10.79, 2.11], [10.87, 8.67, 0.38], [1.43, 3.72, 1.07], [5.6, 0.03, 4.66], [4.19, 3.88, 8.62], [6.91, 8.85, 6.54], [4.73, 1.35, 2.72], [8.43, 4.65, 9.75], [5.66, 10.91, 0.4], [10.9, 3.43, 9.73], [6.04, 6.39, 6.19], [9.41, 9.11, 8.91], [6.29, 2.0, 6.47], [8.47, 3.62, 1.72], [5.39, 3.75, 3.06], [2.05, 1.42, 10.61], [7.28, 5.03, 4.34], [5.05, 4.04, 5.61], [6.65, 2.52, 9.03], [6.08, 5.31, 9.72], [4.48, 7.43, 1.85], [7.78, 1.67, 0.5], [2.75, 8.33, 10.71], [5.16, 2.77, 0.25], [3.84, 6.53, 8.64], [1.66, 8.01, 2.34], [0.1, 6.08, 2.12], [7.55, 2.35, 3.7], [5.15, 9.18, 8.91], [3.57, 10.14, 1.88], [1.84, 7.22, 5.04], [10.93, 0.99, 8.59], [2.47, 5.53, 2.44], [8.76, 2.22, 7.49], [0.57, 2.97, 3.78], [1.09, 5.99, 10.7], [10.89, 2.89, 6.33], [6.55, 5.12, 1.36], [2.15, 4.1, 5.72], [8.66, 7.0, 5.73], [7.26, 7.93, 10.46], [10.31, 0.27, 6.39], [8.93, 8.29, 1.75], [10.63, 5.71, 7.51], [2.16, 1.13, 2.66], [3.88, 8.83, 4.26], [8.49, 9.95, 4.46], [4.9, 6.14, 3.93], [9.42, 6.78, 10.26], [2.43, 1.95, 7.82], [7.26, 0.14, 8.06], [3.68, 1.7, 5.18], [1.1, 8.07, 8.71], [8.12, 10.16, 10.57]], "Si": [[7.25, 1.69, 7.72], [2.57, 8.65, 5.27], [2.51, 0.95, 9.08], [0.68, 1.66, 2.83], [7.22, 0.12, 0.56], [1.29, 5.27, 1.26], [7.33, 7.26, 6.58], [0.66, 3.79, 5.18], [10.27, 1.68, 7.26], [4.46, 5.33, 9.48], [5.84, 5.32, 5.0]]}}, "density": {"method": "The volume that VASP's r²SCAN+rVV10 gave after the learned potential's quench.", "known_error": "It was 4% from the measured density (root mean square) in 45 oxide glasses and dense films.", "g_per_cm3": 5.09}, "thermal_conductivity": {"method": "Calculated by the harmonic theory of Allen and Feldman, in r²SCAN+rVV10 without spin, by our plane-wave PAW DFT code. That relaxed the cell's atoms again at its volume, to 0.003 eV/Å, and found its force constants by perturbation theory, at 500 eV and Γ. They were interpolated to 4×4×4 wavevectors, with the long-ranged forces of the Born charges. A mode's diffusivity sums its couplings to the others by the heat flux, and we gave that sum's delta function a Gaussian's standard deviation of 1.3 meV, which is four spacings of the lower half of the modes. The modes have Bose–Einstein statistics, and the structure is frozen at every temperature. Anharmonicity, the long free paths of sound waves, any electrons' heat and a film's interfaces are left out.", "known_error": "It usually reads low, and it failed its check on films. For about 55 bulk oxide glasses at room temperature, it gave a median 0.8 of the measured value, and 0.65 to 1.1 for eight in ten. About a quarter of those were measured as diffusivities, which we multiplied by our own heat capacities. For 19 oxide and nitride films the median was 0.8 too, but that range was 0.5 to 1.6, and it predicted the changes between one laboratory's films no better than assuming none. In–Zn and In–Ga–Zn oxides read 0.45 to 0.75, and no oxide of Hf or Zr could be checked. Other temperatures are nearly unchecked, and the cold values can be much lower still, as Si₃N₄'s was at 100 K.", "cautions": ["Some of these results are doubtful; see the notes after them."], "at_300_k_w_per_m_k": 0.729, "along_x_y_and_z_at_300_k_w_per_m_k": [0.745, 0.72, 0.722], "by_temperature_w_per_m_k": {"100 K": 0.351, "150 K": 0.491, "200 K": 0.594, "250 K": 0.671, "300 K": 0.729, "400 K": 0.806, "500 K": 0.853, "600 K": 0.882}, "notes_on_the_results": {"cautions": ["In this cell, some interpolated modes away from Γ are imaginary, and are left out."]}}, "dielectric_response": {"method": "Perturbation theory in r²SCAN+rVV10 by our DFT code, on a shifted 2×2×2 mesh, with the ions' part from the harmonic modes at Γ. One soft mode can dominate that part in a cell.", "known_error": "These weren't themselves checked against measurements. In 356 oxide cells both constants were a median 2% above those of a method in VASP, whose static constant erred by about 25% against measured oxides. That one was 1.6 to 1.8 times too high for five of nine films with much La or Zr, and only 0.4 to 0.6 of the four highest measured constants, those of Nb₂O₅, SrTa₂O₆, LaLuO₃ and a bismuth borate.", "electronic_dielectric_constant": 3.08, "static_dielectric_constant": 9.23, "mean_born_charges_e": {"Al": 2.79, "Hf": 4.65, "O": -2.0, "Si": 3.43}}, "run_times": ["r²SCAN+rVV10 relaxation, perturbation theory with a field and Allen–Feldman sums in our DFT code (102 atoms): 687 s on 16 vCPUs (AMD EPYC)."]}